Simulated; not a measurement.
{"step": "SiCl2I2* → SiClI2* + Cl*", "face": "C49-TiSi₂(021)", "about": "Part of a network of reactions for the thermal atomic layer deposition of TiSi2 on itself. The slab was cut from the crystal at rev-vdW-DF2's lattice (a = 3.537, b = 13.585, c = 3.572 Å), and is 8.6 Å thick, with its lowest 56% of atoms held and Si outermost. In rev-vdW-DF2 it had the lowest surface energy, by only 0.1%, of 34 endings of 9 low-index faces that aren't polar, each in its smallest cell, at chemical potentials midway between those of the film's equilibria with its two neighbouring solids. In rev-vdW-DF2's tests of this slab with Cl, CO and an adatom, a finer k-mesh than the energies' moved an energy of adsorption by up to 0.010 eV (0.7%), a wider cell (where the site was the same) by 0.01 eV (0.8%), and more held layers by 0.04 eV (3.3%), where the percentages are of those energies' mean size. By rev-vdW-DF2's static energies this ending would take up more Si even at the film's Si-poor limit, so a lone fragment here binds to a face that would probably be partly covered. The solid TiSi2 of a cycle's reactions is the usual form, against which this one's static energy is -0.015 eV an atom in rev-vdW-DF2. The film is taken to be this form of the crystal, though it may grow in another, or be amorphous.", "method": "Plane-wave PAW DFT in our DFT code. rev-vdW-DF2 made the structures and vibrations, from starts that learned potentials proposed, and r²SCAN+rVV10, optB88-vdW and RPBE are single points on those structures. optB88-vdW is close kin to rev-vdW-DF2, so their agreement shows little, and RPBE has no dispersion, so it binds large fragments too weakly. A star marks what is adsorbed. Each fragment is alone in its cell on a clean face, where a film that grows is crowded and rough. Energies are electronic, with no zero-point energy unless they say so. The slab is Ti30Si60, with its lowest 50 atoms held, in a cell of 1.36 nm² by 27.5 Å, with a dipole correction. Its k-mesh is 2×2 shifted for structures and 3×3 for energies, which are extrapolated from a Gaussian smearing of 0.2 eV. Each energy had a search for lower electronic states. rev-vdW-DF2's also tested for a magnet, and the other methods have spin only where it found one. Wavenumbers are with the slab held still, so by the reduced mass the stretch of a bond to one of its atoms is too low, by up to about half where that atom is much the lighter. Reactants and products are each at their lowest found, and apart, from runs that aren't among those timed here. For a metal complex that any cycle doses, a whole silane, H2, O2, O3 and N2O, that is only among the forms in which it lands from the gas. Free molecules and solids were relaxed in rev-vdW-DF2 too, in cells and meshes of their own, and each method has one cutoff for them and the slab. Atoms count as bonded within 1.22 times the sum of their covalent radii plus 0.1 Å, and hollows of different stacking aren't told apart.", "search": "The learned potential PET-MAD began 36 scans and 80 guesses with the bonds half made, and refined the lowest. Another learned potential climbed from 32 copies of the lowest tops. DFT tried 2 of the lowest paths, and a lower one may exist. Moves between sites and conformers are taken to be faster than the step. One calculator jumped between all these structures, which is the likely cause of any warning on its trajectory's energy.", "known_errors": ["Against 15 barriers of small molecules on Ru, Rh, Ir and NiAl, derived from measurements (three are those of functionals that match molecular beams, one of them RPBE), the mean absolute error was 0.41 eV (46% of the mean size) in rev-vdW-DF2, 0.50 (55%) in r²SCAN+rVV10, 0.35 (39%) in optB88-vdW and 0.16 (18%) in RPBE. On average rev-vdW-DF2 put the 7 from the gas 0.56 eV (77%) too low, the 5 splittings on the surface 0.29 eV (31%) too low and the 3 recombinations 0.28 eV (22%) too high. In rev-vdW-DF2, 29 differences between them of over 0.2 eV (0.87 on average) were 58% off, and 86% had the right sign. So rev-vdW-DF2 missed our pass mark (0.2 eV and 25%, with differences under 50% off and 85% right in sign). RPBE met it. Trends between faces are barely tested. No measured case had a halogen, a precursor or a large ligand, or was on Mo or a silicide.", "A random 162 steps were searched again on PET-MAD alone, about three times as hard and from another seed. In rev-vdW-DF2 its top was over 0.1 eV lower (about 14% of a typical barrier) in 24, and that much higher in 11. Only 10 of the lower ones were converged saddles that lead to the products, and those were at most 0.5 eV lower.", "As a test of the program alone, VASP made r²SCAN+rVV10 single points on the same structures for 1099 steps of smaller fragments without spin. Its barriers differed from our DFT code's by a mean 0.004 eV (0.6% of their mean size), and by at most 0.03."], "outcome": "The top is a saddle that was converged on DFT's forces, with a negative curvature along its mode. DFT relaxations from its two sides gave the structures before and after it. Those could stop at 0.05 eV/Å, so either may be a shelf and no true minimum.", "top_above_the_reactants_eV": {"rev-vdW-DF2": 0.49, "r²SCAN+rVV10": 0.55, "optB88-vdW": 0.49, "RPBE": 0.66, "range": "0.17 eV, 31% of their mean size (0.06 eV without RPBE)"}, "top_above_the_free_molecule_eV": {"rev-vdW-DF2": -0.13, "r²SCAN+rVV10": 0.06, "optB88-vdW": -0.2, "RPBE": 1.03, "range": "1.23 eV, 346% of their mean size (0.26 eV without RPBE)", "signs": "differ"}, "rates": {"about": "By transition-state theory, at kT/h over the highest in free energy of the top and the two sides, with no tunnelling, diffusion or count of equivalent paths. Where two fragments meet, a constant is per site, and is to be multiplied by both coverages. The adsorbate's atoms vibrate harmonically on a rigid slab, with imaginary modes and those under 50 cm⁻¹ raised to that, which understates the entropy of what is loosely bound.", "°C": [200, 300, 400], "forward": {"rev-vdW-DF2_zero_point_change_to_the_top_eV": -0.01, "rev-vdW-DF2_prefactor_over_the_top_at_300_°C_per_s": "1.2e+12", "log10_rate_constant_per_s": {"rev-vdW-DF2": [6.9, 7.8, 8.5], "r²SCAN+rVV10": [6.3, 7.3, 8.0], "optB88-vdW": [6.9, 7.8, 8.5], "RPBE": [5.1, 6.3, 7.2], "range": [1.8, 1.5, 1.3], "range_without_RPBE": [0.6, 0.5, 0.5]}}, "backward": {"rev-vdW-DF2_zero_point_change_to_the_top_eV": 0.0, "rev-vdW-DF2_prefactor_over_the_top_at_300_°C_per_s": "8.3e+12", "log10_rate_constant_per_s": {"rev-vdW-DF2": [-8.5, -4.8, -2.1], "r²SCAN+rVV10": [-10.0, -6.0, -3.2], "optB88-vdW": [-6.5, -3.1, -0.7], "RPBE": [-0.9, 1.6, 3.2], "range": [9.1, 7.6, 6.4], "range_without_RPBE": [3.5, 2.9, 2.5]}}, "from_the_gas": {"about": "Of an ideal gas that is trapped at every collision, and then either leaves or takes this step, on 15 sites a nm².", "collisions_per_site_and_s_at_10_Pa": [4300.0, 3900.0, 3600.0], "log10_chance_per_collision": {"rev-vdW-DF2": [-3.9, -4.0, -4.0], "r²SCAN+rVV10": [-5.9, -5.6, -5.3], "optB88-vdW": [-3.2, -3.3, -3.4], "RPBE": [-16.3, -14.1, -12.6], "range": [13.1, 10.8, 9.2], "range_without_RPBE": [2.7, 2.3, 1.9]}}}, "in_rev-vdW-DF2": {"apart": {"SiCl2I2*": "I to 1 Si and 1 Ti", "Cl*": "Cl to 1 Si and 1 Ti", "SiClI2*": "Si to 1 Si and 1 Ti; I to 1 Si and 2 Ti; I to 1 Si and 1 Ti"}, "along_the_path": {"before": {"eV_against_the_top_on_the_structures_mesh": -0.38, "parting_Cl1–Si2_Å": 2.05, "bonded": "no bond to the slab"}, "top": {"eV_against_the_top_on_the_structures_mesh": 0.0, "parting_Cl1–Si2_Å": 2.29, "bonded": "Cl to 1 Ti"}, "after": {"eV_against_the_top_on_the_structures_mesh": -1.5, "parting_Cl1–Si2_Å": 4.29, "bonded": "Cl to 1 Si and 1 Ti; Si to 1 Si"}}, "at_the_top": {"bonds_to_the_slab_Å": {"Cl1–Ti(s)": [2.56]}, "own_bonds_Å": {"Cl1–Si2": 2.29, "Si2–Cl3": 2.08, "Si2–I4": 2.49, "Si2–I5": 2.52}, "bader_charge_e": -0.36, "bader_charges_e": {"Cl1": -0.66, "Si2": 1.73, "Cl3": -0.71, "I4": -0.37, "I5": -0.34}, "work_function_eV": {"clean": 4.95, "with_it": 5.11}, "d_band_centre_of_the_bonded_atoms_when_clean_eV": 1.01, "largest_move_of_a_slab_atom_Å": 0.22, "wavenumbers_cm-1": "68i 9 18 28 36 44 66 113 119 131 143 212 328 363 481", "structure_Å": "Cl1 0.00 0.00 1.51; Si2 1.61 0.78 2.93; Cl3 0.47 0.58 4.66; I4 3.57 -0.69 3.37; I5 2.15 3.24 2.90; Ti(s) 0.26 0.74 -0.94"}}, "notes": ["SiCl2I2* is taken as it lands from the gas, with no full bond from its Si to the slab. A form with one may be much lower, and may be the one in which it lands on another face.", "In RPBE the reactant lies above the free molecule at this structure, so that method's rates here mean little."], "doubts": ["Some of these results are doubtful; see the notes after them."], "notes_on_the_results": {"doubts": ["SiClI2* moves an atom of the slab by 1.19 Å, so it doesn't simply lie on the face as that was cut."]}, "run_times": ["a search for a fragment's poses with the learned potential PET-MAD (95 atoms): 548 s on 16 vCPUs (AMD EPYC).", "a search for a step's saddles with the learned potential PET-MAD (95 atoms): 3,575 s on 16 vCPUs (Intel Xeon).", "rev-vdW-DF2 search for a saddle and its ends in our DFT code, with the learned potential PET-MAD choosing the steps, 2 runs (95 atoms): 1,519 to 5,680 s each on 16 vCPUs (Intel Xeon).", "rev-vdW-DF2 relaxation of a slab in our DFT code (90 atoms): 52 s on 16 vCPUs (Intel Xeon).", "rev-vdW-DF2 single point on a slab in our DFT code, with a search for lower electronic states, 3 runs (90 to 95 atoms): 22 to 607 s each on 16 vCPUs (AMD EPYC, Intel Xeon).", "r²SCAN+rVV10 single point on a slab in our DFT code, with a search for lower electronic states, 2 runs (90 to 95 atoms): 124 to 518 s each on 16 vCPUs (AMD EPYC, Intel Xeon).", "optB88-vdW single point on a slab in our DFT code, with a search for lower electronic states, 2 runs (90 to 95 atoms): 68 to 112 s each on 16 vCPUs (Intel Xeon).", "RPBE single point on a slab in our DFT code, with a search for lower electronic states, 2 runs (90 to 95 atoms): 38 to 91 s each on 16 vCPUs (AMD EPYC, Intel Xeon).", "searches for saddles and their ends with a learned potential, and not DFT (95 atoms): 18 s on one shared H100.", "rev-vdW-DF2 relaxation of a held top in our DFT code, with the learned potential PET-MAD choosing the steps (95 atoms): 80 s on 16 vCPUs (Intel Xeon).", "rev-vdW-DF2 force constants of an adsorbate by finite differences in our DFT code (95 atoms): 444 s on 16 vCPUs (Intel Xeon)."]}